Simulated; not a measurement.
{"formula": "Au2In2Se3S", "space_group": "C2", "property": "band gap", "method": {"name": "HSE06, without phonons or spin–orbit coupling, but for the values that name the coupling", "program": "dft", "known_error": "In our tests on 150 semiconductors to which it gave 1 to 4 eV, HSE06 missed the measured gap by 0.3 eV on average, and was up to about 1 eV too narrow in ionic ones."}, "notes": ["HSE06's band edges were sought on its k-mesh, at points where the ground state's bands lie at or near their edges, and where its own levels pointed to a narrower gap. So a place that symmetry doesn't fix is usually taken from those bands, and is only rough.", "The change that spin–orbit coupling makes to the gap is from HSE06 made self-consistent with it.", "In our tests on 16 gaps under 4 eV, HSE06 with the coupling was 0.2 eV narrower than measured on average, and it can be 1 eV narrower in an ionic crystal.", "Coordinates of k are in the reciprocal axes of the conventional cell."], "caution": "The crystal's structure or ground state is in some doubt; see the notes after the results.", "structure": {"cell": {"a": 12.524, "b": 6.088, "c": 6.197, "beta": 118.8}, "sites": [["Au", "4c", 0.1295, 0, 0.6977], ["In", "4c", 0.1294, 0.489, 0.3454], ["Se", "2a", 0, 0.2223, 0], ["Se", "4c", 0.269, 0.3067, 0.778], ["S", "2b", 0, 0.7012, 0.5]], "relaxed_in": "r²SCAN+rVV10", "starting_structure": "a calculated one from the Open Quantum Materials Database"}, "values": {"band_gap_eV": 2.04, "gap_type": "indirect", "valence_top_at": "near k = (0.65, 0.29, −0.38)", "conduction_bottom_at": "Γ", "least_direct_gap_eV": 2.17, "least_direct_gap_at": "Γ", "band_gap_with_spin_orbit_eV": 1.94, "least_direct_gap_with_spin_orbit_eV": 2.14}, "ground_state": {"method": "r²SCAN+rVV10", "program": "dft", "energy_above_hull_meV_per_atom": 67, "band_gap_eV": 1.55, "band_gap_with_spin_orbit_eV": 1.42, "magnetic_order": "none"}, "notes_on_the_results": {"notes": ["The remaining notes are on the crystal's structure and ground state.", "The crystal's relaxation moved far from the starting structure."]}, "run_times": {"this_property": ["HSE06 single point with band energies, 2 runs (8 atoms): 18 s (16 k-points, bands at 3 k-points) and 27 s (48 k-points, bands at 7 k-points) on 16 vCPUs (AMD EPYC).", "HSE06+SOC single point with band energies (8 atoms, 16 k-points, bands at 3 k-points): 86 s on 16 vCPUs (AMD EPYC).", "Together these used 35 vCPU-minutes."]}}